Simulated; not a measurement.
{"formula": "LaSbO2Se", "space_group": "Cmcm", "property": "Bader charges", "method": {"name": "r²SCAN, with Bader's analysis of the density", "program": "our DFT code", "known_error": "In our tests on over 100 crystals, our DFT code's and VASP's mean charges of an element differed by 0.01 e in the median, and by about 0.3 e at most, in perchlorates, where our DFT code's match a calculation with all the electrons."}, "notes": ["A Bader charge is not an oxidation state: in a salt it's usually smaller, and in an alloy it also counts how the atoms share the space.", "Our own script averages the atoms' charges, and gives any maximum of the density on a bond between two like atoms of a non-metal or metalloid to those atoms.", "The values leave out spin–orbit coupling.", "The remaining notes are on the crystal's structure and ground state.", "The gap in r²SCAN is typically 20 to 30% too narrow, by our tests."], "values": {"mean_charges_e": {"La": 2.04, "Sb": 1.84, "O": -1.33, "Se": -1.22}, "mean_basin_volumes_Å3": {"La": 19.2, "Sb": 17.1, "O": 12.8, "Se": 30.4}}, "structure": {"cell": {"a": 5.582, "b": 12.04, "c": 5.487}, "sites": [["La", "4c", 0, 0.1264, 0.25], ["Sb", "4c", 0, 0.4185, 0.25], ["O", "8e", 0.2689, 0, 0], ["Se", "4c", 0, 0.7541, 0.25]], "relaxed_in": "r²SCAN", "starting_structure": "a calculated one from the Alexandria database"}, "ground_state": {"method": "r²SCAN", "program": "our DFT code", "energy_above_hull_meV_per_atom": 47, "magnetic_order": "none"}, "run_times": {"this_property": ["Our DFT code, r²SCAN single point with Bader charges (10 atoms, 200 k-points): 18 s on 4 vCPUs (AMD EPYC)."]}}